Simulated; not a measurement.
{"formula": "La2PdSe3", "space_group": "Pnma", "property": "band gap", "method": {"name": "HSE06, without phonons or spin–orbit coupling, but for the values that name the coupling", "program": "dft", "known_error": "In our tests on nine compounds of Pd, Pt or Ir without moments, none an oxide, fluoride or chloride, HSE06 missed the measured gap by 0.3 eV on average, either way."}, "notes": ["HSE06's band edges were sought on its k-mesh, at points where the ground state's bands lie at or near their edges, and where its own levels pointed to a narrower gap. So a place that symmetry doesn't fix is usually taken from those bands, and is only rough.", "Coordinates of k are in the reciprocal axes of the conventional cell."], "values": {"band_gap_eV": 0.77, "gap_type": "direct", "valence_top_at": "near k = (0.13, 0, 0)", "conduction_bottom_at": "near k = (0.13, 0, 0)", "least_direct_gap_eV": 0.77, "band_gap_with_spin_orbit_eV": 0.76}, "structure": {"cell": {"a": 8.524, "b": 4.219, "c": 16.533}, "sites": [["La", "4c", 0.0866, 0.25, 0.2176], ["La", "4c", 0.2684, 0.25, 0.9716], ["Pd", "4c", 0.123, 0.25, 0.633], ["Se", "4c", 0.0275, 0.25, 0.3994], ["Se", "4c", 0.1883, 0.25, 0.7852], ["Se", "4c", 0.3974, 0.25, 0.5732]], "relaxed_in": "r²SCAN+rVV10", "starting_structure": "a calculated one from the Alexandria database"}, "ground_state": {"method": "r²SCAN+rVV10", "program": "dft", "energy_above_hull_meV_per_atom": 46, "band_gap_eV": 0.46, "magnetic_order": "none"}, "notes_on_the_results": {"notes": ["The valence bands are as high at a point near k = (0.33, 0, 0), to within 0.01 eV.", "The gap with spin–orbit coupling is HSE06's, less the 0.01 eV that the coupling takes from the gap in r²SCAN on this structure."]}, "run_times": {"this_property": ["HSE06 single point with band energies (24 atoms, 30 k-points, bands at 5 k-points): 74 s on 32 vCPUs (AMD EPYC).", "HSE06 single point (24 atoms, 30 k-points): 10 min on 32 vCPUs (AMD EPYC).", "r²SCAN single point (24 atoms, 16 k-points): 19 s on 4 vCPUs (AMD EPYC 9R45).", "r²SCAN single point (24 atoms, 80 k-points): 12 s on 16 vCPUs (AMD EPYC).", "r²SCAN single point with band energies (24 atoms, 36 k-points, bands at 66 k-points): 64 s on 16 vCPUs (Intel Xeon).", "r²SCAN single point with band energies (24 atoms, 36 k-points, bands at 15 k-points): 36 s on 4 vCPUs (Intel Xeon 6975P-C).", "r²SCAN+SOC single point with band energies (24 atoms, 30 k-points, with a search for the band edges over many further k-points): 54 s on 16 vCPUs (AMD EPYC).", "Together these used 6.7 vCPU-hours.", "Of these, the runs added for a study of the band edges with spin–orbit coupling (methods run: r²SCAN, r²SCAN+SOC) used 38 vCPU-minutes.", "A calculation may also rest on runs that weren't added for it."]}}